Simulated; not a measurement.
{"formula": "MgFe3Al9", "space_group": "C2/m", "property": "relaxed structure and formation energy", "method": {"name": "r²SCAN", "program": "dft", "known_error": "On magnetic metals in our tests, it missed measured formation enthalpies by 0.08 eV per atom and volumes by 2% on average. Its competing phases and elements may have used any of our builds. Put on one zero, their energies agreed within 0.13 meV per atom in nine of ten, but about one magnetic run in fifty ended in another state."}, "notes": ["A learned potential took the relaxation's first steps, and DFT finished it. No distortion of lower symmetry was looked for, except any that an order of spins or orbitals brings, so the crystal may be unstable against one.", "The hull is built from a list of measured and predicted phases of these elements, in the same method. Most of those were relaxed by a learned potential and then loosely by DFT, which in a few left the potential's cell as it was.", "In our tests the cohesive energies of 22 transition metals missed by 0.4 eV per atom on average, and a compound carries its elements' errors in proportion.", "The states at the Fermi level are averaged over about 0.1 eV.", "A label such as Fe1 counts that element's sites, in the structure's order.", "The formation energy is relative to hcp Mg, ferromagnetic bcc Fe and fcc Al.", "Our list of phases has no other structure of this formula, so none was compared.", "r²SCAN puts the magnetic metals Cr, Fe and Co too low in energy beside many of their compounds, so one that has been made can seem unstable, most of all where that element is among its competing phases. In our tests, the formation energies of CoSb, Co₂P, Zr₂Co, HfCo₂, FeGe, FeSi and Cr₃Si lay about 0.1 to 0.2 eV per atom above measured ones, but those of Pt's alloys with Cr or Fe (CrPt₃, FePt, FePt₃ and Fe₃Pt) lay about as far below.", "r²SCAN can give a metal moments that are too large, or that the real one lacks, and can choose the wrong order."], "values": {"formation_energy_eV_per_atom": -0.168, "energy_above_hull_meV_per_atom": 40, "cohesive_energy_eV_per_atom": 3.86, "band_gap_eV": 0.0, "states_at_fermi_level_per_eV_per_atom": 0.37, "unenhanced_sommerfeld_coefficient_mJ_per_K2_per_mol_of_atoms": 0.88, "density_g_per_cm3": 3.77, "volume_Å3_per_atom": 14.74, "magnetic_order": "ferromagnetic", "kind_of_order_is_decided_in_this_method": true, "net_moment_μB_per_formula_unit": 4.83, "dimensions_of_bonding": 3, "is_polar": false, "nearest_neighbours_Å": {"Fe–Al": 2.48, "Mg–Al": 3.02}, "neighbours": {"Mg": "14 Al at 3.02 to 3.33 Å and 6 Fe (4 at 3.34 and 2 at 3.37 Å)", "Fe1": "10 Al (2 at 2.48, 4 at 2.53 and 4 at 2.71 Å) and 2 Mg at 3.37 Å [distorted icosahedron]", "Fe2": "8 Al at 2.48 to 2.63 Å, 2 Fe at 2.48 Å and 2 Mg at 3.34 Å [distorted icosahedron]", "Al1": "2 Fe at 2.48 Å, 8 Al (4 at 2.62 and 4 at 2.71 Å) and 2 Mg at 3.33 Å [icosahedron]", "Al2": "3 Fe (1 at 2.48 and 2 at 2.53 Å), 7 Al at 2.62 to 2.93 Å and 2 Mg at 3.09 and 3.17 Å [distorted icosahedron]", "Al3": "3 Fe (1 at 2.57, 1 at 2.63 and 1 at 2.71 Å), 10 Al at 2.63 to 3.22 Å and 1 Mg at 3.02 Å"}, "lowest_mixture_of_other_formulas": [{"formula": "Fe4Al13", "space_group": "C2/m", "share_of_atoms": 0.785, "formation_energy_eV_per_atom": -0.221, "structure_is_from": "the Materials Project"}, {"formula": "FeAl2", "space_group": "I4/mmm", "share_of_atoms": 0.139, "formation_energy_eV_per_atom": -0.251, "structure_is_by_analogy": true}, {"formula": "Mg", "share_of_atoms": 0.077}], "energy_above_that_mixture_meV_per_atom": 40}, "structure": {"cell": {"a": 4.969, "b": 12.4, "c": 6.656, "beta": 110.87}, "sites": [["Mg", "2a", 0, 0, 0], ["Fe", "2d", 0, 0.5, 0.5], ["Fe", "4e", 0.25, 0.25, 0], ["Al", "2c", 0, 0, 0.5], ["Al", "8j", 0.0922, 0.3894, 0.2121], ["Al", "8j", 0.172, 0.1759, 0.3358]], "relaxed_in": "r²SCAN", "before_relaxation": {"source": "a calculated one from the Alexandria database", "space_group": "C2/m", "cell": {"a": 5.007, "b": 12.393, "c": 6.661, "beta": 111.24}, "sites": [["Mg", "2a", 0, 0, 0], ["Fe", "2d", 0, 0.5, 0.5], ["Fe", "4e", 0.25, 0.25, 0], ["Al", "2c", 0, 0, 0.5], ["Al", "8j", 0.0913, 0.3889, 0.2122], ["Al", "8j", 0.1719, 0.1757, 0.3333]]}}, "run_times": {"relaxation_and_ground_state": ["The learned potential PET-OMat, first guess at the structure, which DFT may not use (13 atoms): 9 s on 4 vCPUs (AMD EPYC).", "r²SCAN single point (13 atoms, 48 k-points, spin-polarised): 8 s on 4 vCPUs (AMD EPYC).", "r²SCAN single point, 22 runs: from 7 s (13 atoms, 240 k-points, light settings) to 37 s (26 atoms, 225 k-points, spin-polarised) on 16 vCPUs, summing to 6.0 min.", "r²SCAN relaxation, 3 runs (spin-polarised): from 19 s (13 atoms, 240 k-points, 5 steps) to 33 s (26 atoms, 105 k-points, 7 steps) on 16 vCPUs (AMD EPYC), summing to 85 s.", "r²SCAN single point with band energies (13 atoms, 450 k-points, bands at 338 k-points, spin-polarised): 23 s on 16 vCPUs (AMD EPYC).", "Together these used 2.1 vCPU-hours."]}}